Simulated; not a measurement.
{"formula": "K2SmP2S7", "space_group": "C2", "property": "electronic permittivity and Born charges", "method": {"name": "HSE06 perturbation theory, with the ions held, on the structure from r²SCAN+rVV10", "program": "our DFT code", "known_error": "In our tests of HSE06 on 19 crystals without moments, the electronic permittivity was typically 2% from the measured one, and at worst 35% too low, but no tested crystal had 4f in the core."}, "notes": ["The indices and the reflectance, at normal incidence, hold well below the gap and above the vibrations, and the polarisability is by Clausius and Mossotti's relation. A single permittivity is a mean over directions, and the single index and the reflectance follow from the mean electronic permittivity. The principal indices are listed lowest first, and the birefringence is their spread.", "Tensors have x along a and y in the plane of a and b, and a Born tensor is that of the atom at its site's listed position, with a row for each direction of the field. An element's sites are numbered in the structure's order.", "The structure's stability wasn't tested in HSE06.", "The remaining notes are on the crystal's structure and ground state.", "Sm is calculated as trivalent, with its 4f electrons held in the core, so their moment and levels are left out. Its PAW file is pslibrary's, regenerated with an added f projector that was set by agreement with VASP.", "Sm's empty 4f level may really lie below the conduction band, and narrow the gap.", "The gap in r²SCAN+rVV10 is usually too narrow, unless a real 4f level lies inside it."], "caution": "Some of these results are doubtful; see the notes after them.", "structure": {"cell": {"a": 22.51, "b": 6.695, "c": 8.484, "beta": 78.05}, "sites": [["K", "4c", 0.0263, 0, 0.2248], ["K", "4c", 0.1942, -0.0314, 0.637], ["Sm", "4c", 0.1558, 0.4847, 0.0482], ["P", "4c", 0.0304, 0.4971, 0.8796], ["P", "4c", 0.2004, 0.03, 0.226], ["S", "4c", 0.024, 0.4942, 0.279], ["S", "4c", 0.0819, 0.2483, 0.8832], ["S", "4c", 0.0821, 0.7446, 0.888], ["S", "4c", 0.2173, 0.4868, 0.7152], ["S", "4c", 0.1447, 0.7919, 0.2926], ["S", "4c", 0.1591, 0.276, 0.3401], ["S", "4c", 0.2166, 0.0917, 0.9824]], "relaxed_in": "r²SCAN+rVV10", "starting_structure": "a calculated one from the Materials Project"}, "values": {"electronic_permittivity": 3.97, "refractive_index": 1.99, "principal_refractive_indices": [1.829, 2.04, 2.099], "birefringence": 0.27, "reflectance_below_the_gap": 0.11, "electronic_polarisability_Å3_per_formula_unit": 37.1, "electronic_permittivity_tensor": [[4.4, 0, 0.09], [0, 4.16, 0], [0.09, 0, 3.35]], "born_charges_e": [{"site": "K1", "mean": 1.19, "tensor": [[1.23, -0.03, 0.1], [-0.02, 1.48, 0.01], [-0.01, 0.01, 0.87]]}, {"site": "K2", "mean": 1.35, "tensor": [[1.09, -0.04, -0.01], [-0.04, 1.3, -0.04], [0.16, -0.06, 1.66]]}, {"site": "Sm", "mean": 3.27, "tensor": [[4.22, -0.05, 0.17], [-0.12, 3.29, -0.04], [-0.03, -0.18, 2.31]]}, {"site": "P1", "mean": 1.96, "tensor": [[3.06, -0.05, 0.86], [-0.03, 1.81, 0], [0.49, 0.02, 1.01]]}, {"site": "P2", "mean": 2.42, "tensor": [[2.59, 0.01, -0.29], [0.14, 3.25, -0.35], [-0.02, 0.04, 1.42]]}, {"site": "S1", "mean": -1.35, "tensor": [[-2.24, -0.03, -0.56], [-0.08, -0.72, -0.03], [-0.42, 0, -1.1]]}, {"site": "S2", "mean": -1.46, "tensor": [[-2.01, 0.44, -0.29], [0.4, -1.66, -0.09], [-0.07, -0.18, -0.72]]}, {"site": "S3", "mean": -1.5, "tensor": [[-2.05, -0.45, -0.23], [-0.44, -1.73, 0.11], [-0.07, 0.22, -0.72]]}, {"site": "S4", "mean": -1.43, "tensor": [[-1.95, -0.12, 0.14], [-0.22, -1.05, 0.03], [-0.14, 0.03, -1.28]]}, {"site": "S5", "mean": -1.52, "tensor": [[-1.21, -0.72, 0.04], [-0.71, -2.42, -0.16], [0.08, -0.1, -0.95]]}, {"site": "S6", "mean": -1.44, "tensor": [[-1.1, 0.55, -0.06], [0.49, -2.05, 0.07], [-0.06, -0.05, -1.18]]}, {"site": "S7", "mean": -1.49, "tensor": [[-1.63, 0.42, 0.14], [0.49, -1.51, 0.14], [0.08, 0.05, -1.33]]}]}, "ground_state": {"method": "r²SCAN+rVV10", "program": "our DFT code", "energy_above_hull_meV_per_atom": 0, "magnetic_order_without_4f_moments": "none"}, "notes_on_the_results": {"notes": ["The field's k-mesh was a little too coarse. So HSE06's response is corrected by two thirds of the change that r²SCAN shows from that mesh to a converged one, since HSE06's electronic permittivity changed by about that share in our tests. Uncorrected, the mean electronic permittivity is 3.92.", "The remaining notes are on the crystal's structure and ground state.", "The crystal's relaxation moved far from the starting structure."]}, "run_times": {"this_property": ["Our DFT code, HSE06 single point (24 atoms, 9 k-points): 3.5 min on 16 vCPUs (Intel Xeon).", "Our DFT code, HSE06 DFPT permittivity and Born charges with their ground state (24 atoms, 9 k-points): 18 min on 32 vCPUs (Intel Xeon).", "Our DFT code, r²SCAN DFPT permittivity and Born charges with their ground state, 2 runs (24 atoms): 2.5 min (9 k-points) and 17 min (36 k-points, 240-point k-mesh for the field's response in a reduced basis) on 16 vCPUs (Intel Xeon).", "Together these used 16 vCPU-hours."]}}